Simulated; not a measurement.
{"step": "CH3N(CH)CH3* + O* → CH3N(C)CH3* + OH*", "face": "W(110)", "about": "Part of a network of reactions for the thermal atomic layer deposition of W on itself. The slab was cut from the crystal at rev-vdW-DF2's lattice (a = 3.172 Å), and is 6.7 Å thick, with its lowest 50% of atoms held. In rev-vdW-DF2's tests of this slab with Cl, CO and an adatom, a finer k-mesh than the energies' moved an energy of adsorption by up to 0.04 eV (2.1%), a wider cell (where the site was the same) by 0.010 eV (0.5%), and more held layers by 0.02 eV (0.8%), where the percentages are of those energies' mean size.", "method": "Plane-wave PAW DFT in our DFT code. rev-vdW-DF2 made the structures and vibrations, from starts that learned potentials proposed, and r²SCAN+rVV10, optB88-vdW and RPBE are single points on those structures. optB88-vdW is close kin to rev-vdW-DF2, so their agreement shows little, and RPBE has no dispersion, so it binds large fragments too weakly. A star marks what is adsorbed. Each fragment is alone in its cell on a clean face, where a film that grows is crowded and rough. Energies are electronic, with no zero-point energy unless they say so. The slab is W64, with its lowest 32 atoms held, in a cell of 1.14 nm² by 25 Å, with a dipole correction. Its k-mesh is 3×3 for structures and 3×3 for energies, which are extrapolated from a Gaussian smearing of 0.2 eV. Each energy had a search for lower electronic states. rev-vdW-DF2's also tested for a magnet, and the other methods have spin only where it found one. Wavenumbers are with the slab held still, so by the reduced mass the stretch of a bond to one of its atoms is too low, by up to about half where that atom is much the lighter. Reactants and products are each at their lowest found, and apart, from runs that aren't among those timed here. Atoms count as bonded within 1.22 times the sum of their covalent radii plus 0.1 Å, and hollows of different stacking aren't told apart.", "search": "The learned potential PET-MAD began 18 scans and 40 guesses with the bonds half made, and refined the lowest, which it also tried at 24 other places. Another learned potential climbed from 32 copies of the lowest tops. DFT tried 2 of the lowest paths, and a lower one may exist. Moves between sites and conformers are taken to be faster than the step. One calculator jumped between all these structures, which is the likely cause of any warning on its trajectory's energy.", "known_errors": ["Against 15 barriers of small molecules on Ru, Rh, Ir and NiAl, derived from measurements (three are those of functionals that match molecular beams, one of them RPBE), the mean absolute error was 0.41 eV (46% of the mean size) in rev-vdW-DF2, 0.50 (55%) in r²SCAN+rVV10, 0.35 (39%) in optB88-vdW and 0.16 (18%) in RPBE. On average rev-vdW-DF2 put the 7 from the gas 0.56 eV (77%) too low, the 5 splittings on the surface 0.29 eV (31%) too low and the 3 recombinations 0.28 eV (22%) too high. In rev-vdW-DF2, 29 differences between them of over 0.2 eV (0.87 on average) were 58% off, and 86% had the right sign. So rev-vdW-DF2 missed our pass mark (0.2 eV and 25%, with differences under 50% off and 85% right in sign). RPBE met it. Trends between faces are barely tested. No measured case had a halogen, a precursor or a large ligand, or was on Mo or a silicide.", "A random 162 steps were searched again on PET-MAD alone, about three times as hard and from another seed. In rev-vdW-DF2 its top was over 0.1 eV lower (about 14% of a typical barrier) in 24, and that much higher in 11. Only 10 of the lower ones were converged saddles that lead to the products, and those were at most 0.5 eV lower.", "As a test of the program alone, VASP made r²SCAN+rVV10 single points on the same structures for 1099 steps of smaller fragments without spin. Its barriers differed from our DFT code's by a mean 0.004 eV (0.6% of their mean size), and by at most 0.03."], "outcome": "The top is a saddle that was converged on DFT's forces, with a negative curvature along its mode. DFT relaxations from its two sides gave the structures before and after it. Those could stop at 0.05 eV/Å, so either may be a shelf and no true minimum.", "top_above_the_reactants_eV": {"rev-vdW-DF2": 1.18, "r²SCAN+rVV10": 1.27, "optB88-vdW": 1.23, "RPBE": 1.19, "range": "0.09 eV, 7% of their mean size (0.09 eV without RPBE)"}, "reaction_energy_eV": {"rev-vdW-DF2": 0.7, "r²SCAN+rVV10": 0.71, "optB88-vdW": 0.69, "RPBE": 0.65, "range": "0.06 eV, 9% of their mean size (0.02 eV without RPBE)", "signs": "agree"}, "rates": {"about": "By transition-state theory, at kT/h over the highest in free energy of the top and the two sides, with no tunnelling, diffusion or count of equivalent paths. Where two fragments meet, a constant is per site, and is to be multiplied by both coverages. The adsorbate's atoms vibrate harmonically on a rigid slab, with imaginary modes and those under 50 cm⁻¹ raised to that, which understates the entropy of what is loosely bound.", "°C": [200, 300, 400], "forward": {"rev-vdW-DF2_zero_point_change_to_the_top_eV": -0.11, "rev-vdW-DF2_prefactor_over_the_top_at_300_°C_per_s": "1.1e+13", "log10_rate_constant_per_s": {"rev-vdW-DF2": [1.6, 3.6, 5.1], "r²SCAN+rVV10": [0.7, 2.9, 4.5], "optB88-vdW": [1.1, 3.2, 4.7], "RPBE": [1.5, 3.6, 5.0], "range": [0.9, 0.7, 0.6], "range_without_RPBE": [0.9, 0.7, 0.6]}}, "backward": {"rev-vdW-DF2_zero_point_change_to_the_top_eV": -0.14, "rev-vdW-DF2_prefactor_over_the_top_at_300_°C_per_s": "3.7e+12", "log10_rate_constant_per_s": {"rev-vdW-DF2": [8.8, 9.5, 10.0], "r²SCAN+rVV10": [8.1, 8.9, 9.4], "optB88-vdW": [8.3, 9.1, 9.6], "RPBE": [8.3, 9.1, 9.6], "range": [0.7, 0.6, 0.6], "range_without_RPBE": [0.7, 0.6, 0.6]}}}, "in_rev-vdW-DF2": {"apart": {"CH3N(CH)CH3*": "C to 3 W; H to 1 W; N to 1 W", "O*": "O to 3 W", "CH3N(C)CH3*": "C to 3 W; N to 1 W", "OH*": "O to 3 W"}, "along_the_path": {"before": {"eV_against_the_top_on_the_structures_mesh": -1.1, "parting_C1–H2_Å": 1.11, "forming_H2–O12_Å": 2.21, "bonded": "C to 3 W; N to 1 W; O to 3 W"}, "top": {"eV_against_the_top_on_the_structures_mesh": 0.0, "parting_C1–H2_Å": 1.55, "forming_H2–O12_Å": 1.22, "bonded": "C to 3 W; H to 1 W; N to 1 W; O to 3 W"}, "after": {"eV_against_the_top_on_the_structures_mesh": -0.42, "parting_C1–H2_Å": 2.68, "forming_H2–O12_Å": 0.98, "bonded": "C to 3 W; N to 1 W; O to 2 W"}}, "at_the_top": {"bonds_to_the_slab_Å": {"C1–W(s)": [2.1, 2.16, 2.28], "H2–W(s)": [2.05], "N3–W(s)": [2.28], "O12–W(s)": [2.11, 2.12, 2.29]}, "own_bonds_Å": {"C1–N3": 1.45, "N3–C4": 1.48, "N3–C8": 1.48, "H2–O12": 1.22}, "bader_charge_e": -1.68, "bader_charges_e": {"C1": -0.66, "N3": -1.02, "C4": 0.3, "C8": 0.29, "O12": -1.15}, "work_function_eV": {"clean": 5.02, "with_it": 4.21}, "d_band_centre_of_the_bonded_atoms_when_clean_eV": 0.0, "largest_move_of_a_slab_atom_Å": 0.12, "wavenumbers_cm-1": "1426i 97 119 155 220 243 264 289 306 339 414 459 479 539 598 832 863 986 1009 1068 1132 1138 1216 1365 1383 1386 1404 1420 1431 1439 2861 2911 2939 2992 3026 3029", "structure_Å": "C1 0.00 0.00 1.43; H2 -1.51 0.07 1.75; N3 1.04 0.54 2.28; C4 1.84 -0.45 3.04; H5 2.06 -1.33 2.40; H6 2.78 0.01 3.37; H7 1.26 -0.81 3.91; C8 0.65 1.64 3.19; H9 0.09 1.24 4.05; H10 1.56 2.15 3.54; H11 0.03 2.36 2.64; O12 -2.68 0.05 1.39; W(s) -0.15 -1.58 0.07; W(s) -1.19 1.13 0.03; W(s) 1.56 1.01 0.12; W(s) -2.95 -1.56 0.05; W(s) -3.95 1.08 0.04"}}, "run_times": ["a search for a fragment's poses with the learned potential PET-MAD (75 atoms): 357 s on 16 vCPUs (Intel Xeon).", "a search for a step's saddles with the learned potential PET-MAD (76 atoms): 1,053 s on 16 vCPUs (AMD EPYC).", "rev-vdW-DF2 search for a saddle and its ends in our DFT code, with the learned potential PET-MAD choosing the steps (76 atoms): 1,486 s on 16 vCPUs (Intel Xeon).", "rev-vdW-DF2 relaxation of a slab in our DFT code (64 atoms): 78 s on 16 vCPUs (Intel Xeon).", "rev-vdW-DF2 single point on a slab in our DFT code, with a search for lower electronic states, 3 runs (64 to 76 atoms): 122 to 1,193 s each on 16 vCPUs (AMD EPYC, Intel Xeon).", "r²SCAN+rVV10 single point on a slab in our DFT code, with a search for lower electronic states, 2 runs (64 to 76 atoms): 151 to 220 s each on 16 vCPUs (AMD EPYC).", "optB88-vdW single point on a slab in our DFT code, with a search for lower electronic states, 2 runs (64 to 76 atoms): 45 to 65 s each on 16 vCPUs (AMD EPYC).", "RPBE single point on a slab in our DFT code, with a search for lower electronic states, 2 runs (64 to 76 atoms): 29 to 103 s each on 16 vCPUs (AMD EPYC, Intel Xeon).", "searches for saddles and their ends with a learned potential, and not DFT (76 atoms): 17 s on one shared H100.", "rev-vdW-DF2 force constants of an adsorbate by finite differences in our DFT code, 2 runs (76 atoms): 1,159 to 1,774 s each on 16 vCPUs (AMD EPYC, Intel Xeon)."]}